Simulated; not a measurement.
{"material": "amorphous SiO₂/largely crystalline HfO₂ with an oxide layer of 75% Ta and 25% Be", "family": "dipole layers between amorphous silica and largely crystalline hafnia", "design": {"dopant": "Ta", "codopant": "Be", "share": 25}, "added_cations_1e14_per_cm2": {"Be": 1.81, "Ta": 5.44}, "method": "Learned potentials made this structure. NEP89 quenched the two films, and PET-MAD relaxed them, and then, with every mass set to 25 u, melted the middle of the stack at 5000 K, held it at 3200 K for 4.5 ps, cooled it to 1400 K in 9 ps and then to 100 K, and relaxed it. r²SCAN at 500 eV (PAW, Γ point, dipole correction) then relaxed it for up to 12 steps, towards 0.12 eV/Å. Atoms tagged 0 stayed where the potentials put them, and those tagged 2 moved as one body. The undoped stacks' and crystalline oxides' values were calculated beforehand in the DFT code, with the same PAW files. A threshold shift is the vacuum step of a blank, which is the same stack with a layer of HfO₂, less this stack's.", "check_against_measurements": "This method missed its check: for six elements, differences between mean shifts were 0.32 V off, where 0.25 was allowed and predicting no change gives 0.44. That supports a large change's direction, and not its size. The other quantities are unchecked. No measured shift was compared for Be.", "limits": "There is no silicon channel, gate metal or fixed charge, and the layer was put at the interface by hand. The potentials have no explicit long-range electrostatics. PET-MAD's energies favour large dipoles more than r²SCAN's do, so it probably exaggerates differences between layers. The slab's free faces can set its gap. The melt's height is fixed by an assumed volume for each oxide, which the added thickness mostly repeats.", "note": "This is one small glass. Its step scatters from glass to glass by 0.6 to 1.2 V, depending on the layer, so only the mean of many is a prediction. A state's shares are as the DFT code divides it among the atoms, and another division would give other shares.", "zero_of_the_shifts": "The blank only adds HfO₂ to HfO₂, which should shift nothing, yet its vacuum step lies 0.26 ± 0.05 V from that of the stack with no layer, for an unknown cause. So the zero of these shifts is unsure by about that much, and those from the blank were mostly more negative than the measured ones. This layer's mean shift is negative from the blank and positive from the stack with no layer, so the calculation doesn't show which way it moves a threshold.", "threshold_shift_of_all_cells_V": {"mean": -0.051, "standard_error": 0.069, "cells": 128, "mean_from_the_stack_with_no_layer": 0.214}, "r2SCAN": {"vacuum_step_hafnia_less_silica_eV": -1.907, "slab_gap_eV": 4.113, "highest_filled_state_shares": {"O": 0.95, "Si": 0.02, "Hf": 0.0, "Ta": 0.03, "Be": 0.01}, "lowest_empty_state_shares": {"O": 0.39, "Si": 0.0, "Hf": 0.59, "Ta": 0.01, "Be": 0.0}, "threshold_shift_V": 0.518, "largest_force_left_eV_per_angstrom": 0.081, "dopants": {"Be": {"effective_coordination_number": 3.16, "oxygen_bond_angstrom": 1.574, "share_of_its_oxygens_on_Si": 0.43, "share_of_its_oxygens_on_Hf": 0.29}, "Ta": {"effective_coordination_number": 4.64, "oxygen_bond_angstrom": 1.917, "share_of_its_oxygens_on_Si": 0.38, "share_of_its_oxygens_on_Hf": 0.38}}, "Si_O_Si_bridges": 42, "oxygens_on_one_Si": 12, "O_O_bonds": 0}, "structure_from_the_learned_potentials": {"cell_angstrom": [10.5, 10.5, 29.0], "elements": "O O O Si O O Si Si O O O O O O Si O O Si Si O O O Si O O Si Si Si Si O O O Si Si O O O O O O O O O Si O Si O O O O O O Si Si Si O Si O Si O Si O O Si O Si Si O O O O O O O Hf O O O Hf O O O Hf O O O O Hf Hf Hf O Hf Hf Hf O Hf Hf O Hf O Hf Hf O O O Hf Hf O O O O O Hf O O O Hf O O O Hf Hf O Hf O Hf Hf O O O O O O O O O Hf O O O O O O O O Ta Ta Ta O O O O Be Be O O O O O Ta O Ta O O Ta O O O O", "tags": "0010101110110011100001100000111101010111100011001100110001111111000011002121222112111212221121211121112122122111121222122221211111122211222212121111111111111111111111111", "positions_angstrom": [[1.993, 1.491, 8.788], [4.124, 2.274, 7.391], [3.608, 6.746, 14.105], [9.264, 4.665, 5.867], [10.037, 9.949, 11.161], [5.684, 2.677, 5.36], [6.086, 9.891, 8.738], [4.964, 0.205, 13.109], [8.076, 1.026, 10.392], [8.797, 4.752, 7.421], [10.468, 7.271, 11.776], [0.892, 5.851, 9.761], [2.145, 7.383, 7.851], [10.11, 0.345, 8.543], [5.334, 4.286, 9.799], [0.961, 8.47, 9.722], [3.83, 3.678, 9.457], [0.971, 0.713, 7.78], [4.201, 2.12, 5.785], [4.209, 0.537, 5.423], [8.827, 8.846, 5.876], [3.537, 0.919, 13.566], [9.659, 0.677, 10.162], [0.707, 1.694, 6.498], [6.186, 9.282, 5.856], [2.077, 8.446, 6.618], [9.853, 7.606, 6.186], [4.667, 9.713, 6.244], [2.545, 0.378, 14.794], [4.95, 4.497, 16.344], [7.313, 5.613, 12.946], [6.381, 4.441, 8.59], [0.854, 7.152, 8.816], [9.402, 3.351, 11.179], [7.365, 2.613, 7.49], [8.202, 3.086, 12.248], [4.688, 10.034, 7.832], [5.888, 8.446, 9.522], [2.202, 5.697, 12.107], [4.204, 7.334, 11.621], [2.836, 3.756, 14.839], [10.065, 7.369, 7.812], [2.804, 2.816, 5.212], [7.881, 3.848, 8.408], [5.774, 0.658, 9.714], [6.573, 1.471, 10.851], [1.689, 9.894, 7.223], [1.978, 3.761, 7.489], [10.328, 4.557, 11.737], [5.522, 5.827, 10.311], [3.549, 8.567, 5.943], [7.71, 10.076, 7.88], [6.027, 8.886, 15.512], [0.746, 5.84, 11.403], [2.926, 2.761, 8.358], [8.186, 3.61, 5.194], [1.425, 3.113, 6.104], [5.402, 2.834, 14.085], [0.621, 8.734, 11.27], [1.955, 9.001, 12.069], [5.72, 7.39, 10.789], [0.027, 3.208, 14.766], [6.147, 1.102, 12.366], [3.72, 6.043, 12.665], [9.304, 6.249, 5.45], [7.235, 2.443, 5.868], [7.643, 9.903, 6.269], [7.726, 0.898, 5.577], [8.683, 3.747, 9.774], [6.053, 3.126, 10.842], [0.268, 4.088, 5.533], [0.856, 7.983, 5.635], [8.231, 4.833, 23.754], [4.729, 8.109, 16.228], [1.687, 3.08, 23.378], [3.859, 3.011, 18.161], [8.229, 1.333, 23.75], [0.215, 10.081, 21.993], [9.602, 8.33, 22.279], [4.12, 1.395, 20.222], [9.249, 6.682, 18.255], [0.213, 3.082, 21.991], [5.294, 1.486, 18.47], [1.981, 8.616, 17.057], [8.991, 4.807, 20.054], [2.938, 10.088, 21.795], [1.685, 1.192, 19.403], [1.687, 10.081, 23.38], [1.688, 6.579, 23.374], [6.938, 6.58, 23.382], [1.21, 6.415, 18.261], [5.016, 4.85, 18.282], [4.354, 8.333, 22.276], [2.844, 10.121, 19.702], [2.982, 8.333, 23.746], [8.487, 10.133, 19.532], [7.987, 6.847, 19.723], [7.077, 1.05, 19.241], [6.934, 3.08, 23.379], [0.912, 0.3, 14.86], [2.524, 2.962, 19.677], [10.372, 4.916, 18.413], [0.539, 1.332, 23.806], [6.977, 8.652, 19.539], [2.982, 4.83, 23.744], [9.601, 1.331, 22.279], [5.356, 8.256, 18.318], [5.79, 8.334, 23.806], [5.463, 3.08, 21.988], [8.973, 3.289, 17.845], [9.388, 1.363, 20.188], [8.816, 9.212, 13.915], [8.106, 2.887, 19.653], [2.94, 6.582, 21.79], [4.152, 8.216, 20.113], [5.466, 6.582, 21.992], [4.349, 1.33, 22.279], [0.54, 4.834, 23.804], [6.295, 3.457, 19.066], [8.189, 10.081, 21.795], [6.937, 10.081, 23.378], [9.599, 4.831, 22.279], [8.232, 8.331, 23.752], [2.64, 6.604, 19.679], [0.541, 8.328, 23.805], [0.212, 8.214, 18.121], [9.721, 10.012, 15.515], [3.954, 4.901, 20.089], [9.906, 5.106, 16.306], [1.309, 4.559, 19.889], [6.734, 9.222, 16.914], [8.188, 6.581, 21.796], [0.216, 6.58, 21.984], [5.789, 4.831, 23.803], [5.745, 1.824, 16.606], [6.382, 6.338, 18.628], [4.352, 4.831, 22.274], [5.788, 1.33, 23.805], [2.935, 3.076, 21.791], [2.98, 1.332, 23.754], [9.458, 8.364, 20.134], [8.185, 3.084, 21.794], [10.111, 8.093, 16.127], [5.468, 10.082, 21.986], [1.365, 3.745, 17.377], [8.078, 7.501, 13.39], [6.615, 3.965, 13.028], [2.894, 7.707, 15.696], [9.411, 6.518, 14.163], [10.32, 2.053, 10.784], [2.874, 9.251, 14.692], [4.797, 4.853, 12.619], [3.431, 8.756, 11.924], [10.163, 6.62, 15.514], [4.395, 10.121, 18.345], [3.121, 1.298, 15.995], [5.644, 10.07, 14.477], [1.62, 8.514, 19.681], [8.8, 1.334, 15.765], [4.434, 2.808, 15.635], [1.454, 6.284, 15.457], [1.293, 4.343, 15.629], [4.597, 9.665, 11.986], [7.58, 3.823, 14.809], [8.941, 3.18, 15.834], [6.989, 7.757, 11.723], [9.596, 9.955, 17.856], [6.747, 7.679, 14.69], [3.866, 6.632, 18.05]]}, "structure_after_r2SCAN": {"cell_angstrom": [10.5, 10.5, 29.0], "elements": "O O O Si O O Si Si O O O O O O Si O O Si Si O O O Si O O Si Si Si Si O O O Si Si O O O O O O O O O Si O Si O O O O O O Si Si Si O Si O Si O Si O O Si O Si Si O O O O O O O Hf O O O Hf O O O Hf O O O O Hf Hf Hf O Hf Hf Hf O Hf Hf O Hf O Hf Hf O O O Hf Hf O O O O O Hf O O O Hf O O O Hf Hf O Hf O Hf Hf O O O O O O O O O Hf O O O O O O O O Ta Ta Ta O O O O Be Be O O O O O Ta O Ta O O Ta O O O O", "tags": "0010101110110011100001100000111101010111100011001100110001111111000011002121222112111212221121211121112122122111121222122221211111122211222212121111111111111111111111111", "positions_angstrom": [[1.993, 1.491, 8.788], [4.124, 2.274, 7.391], [3.573, 6.748, 14.063], [9.264, 4.665, 5.867], [10.03, 9.949, 11.151], [5.684, 2.677, 5.36], [6.092, 9.898, 8.72], [4.917, 0.198, 13.027], [8.078, 1.02, 10.391], [8.797, 4.752, 7.421], [10.444, 7.276, 11.743], [0.874, 5.846, 9.748], [2.145, 7.383, 7.851], [10.11, 0.345, 8.543], [5.318, 4.294, 9.776], [0.961, 8.472, 9.713], [3.82, 3.68, 9.452], [0.971, 0.713, 7.78], [4.201, 2.12, 5.785], [4.209, 0.537, 5.423], [8.827, 8.846, 5.876], [3.469, 0.89, 13.446], [9.66, 0.679, 10.155], [0.707, 1.694, 6.498], [6.186, 9.282, 5.856], [2.077, 8.446, 6.618], [9.853, 7.606, 6.186], [4.667, 9.713, 6.244], [2.464, 0.362, 14.664], [4.909, 4.485, 16.216], [7.201, 5.603, 12.927], [6.381, 4.438, 8.584], [0.854, 7.152, 8.816], [9.386, 3.344, 11.18], [7.365, 2.613, 7.49], [8.176, 3.079, 12.232], [4.688, 10.034, 7.832], [5.882, 8.452, 9.492], [2.151, 5.699, 12.093], [4.163, 7.323, 11.575], [2.749, 3.786, 14.76], [10.065, 7.369, 7.812], [2.804, 2.816, 5.212], [7.881, 3.848, 8.408], [5.782, 0.678, 9.678], [6.574, 1.476, 10.822], [1.689, 9.894, 7.223], [1.978, 3.761, 7.489], [10.295, 4.562, 11.73], [5.498, 5.841, 10.259], [3.549, 8.567, 5.943], [7.71, 10.076, 7.88], [5.951, 8.905, 15.452], [0.706, 5.843, 11.382], [2.926, 2.761, 8.358], [8.186, 3.61, 5.194], [1.425, 3.113, 6.104], [5.291, 2.83, 13.98], [0.609, 8.732, 11.254], [1.941, 8.993, 12.056], [5.682, 7.394, 10.741], [-0.055, 3.186, 14.673], [6.118, 1.097, 12.323], [3.67, 6.039, 12.624], [9.304, 6.249, 5.45], [7.235, 2.443, 5.868], [7.643, 9.903, 6.269], [7.726, 0.898, 5.577], [8.672, 3.743, 9.773], [6.049, 3.136, 10.826], [0.268, 4.088, 5.533], [0.856, 7.983, 5.635], [8.066, 4.836, 23.61], [4.647, 8.14, 16.155], [1.522, 3.084, 23.234], [3.736, 3.019, 17.993], [8.064, 1.337, 23.605], [0.05, 10.085, 21.848], [9.437, 8.334, 22.135], [3.957, 1.415, 20.076], [9.108, 6.68, 18.116], [0.048, 3.086, 21.846], [5.165, 1.489, 18.341], [1.884, 8.655, 16.982], [8.861, 4.812, 19.929], [2.773, 10.091, 21.65], [1.547, 1.202, 19.24], [1.522, 10.084, 23.236], [1.523, 6.583, 23.229], [6.773, 6.584, 23.237], [1.073, 6.422, 18.126], [4.898, 4.856, 18.145], [4.188, 8.336, 22.132], [2.69, 10.128, 19.549], [2.817, 8.336, 23.602], [8.342, 10.136, 19.374], [7.855, 6.85, 19.583], [6.945, 1.058, 19.102], [6.769, 3.084, 23.234], [0.832, 0.288, 14.69], [2.391, 2.97, 19.507], [10.241, 4.92, 18.296], [0.374, 1.335, 23.662], [6.841, 8.65, 19.437], [2.817, 4.834, 23.6], [9.436, 1.334, 22.134], [5.229, 8.263, 18.224], [5.625, 8.338, 23.662], [5.298, 3.083, 21.844], [8.866, 3.288, 17.737], [9.241, 1.356, 20.049], [8.715, 9.22, 13.84], [7.964, 2.886, 19.522], [2.775, 6.586, 21.646], [4.008, 8.203, 19.977], [5.301, 6.586, 21.848], [4.184, 1.334, 22.134], [0.376, 4.837, 23.66], [6.159, 3.454, 18.937], [8.024, 10.085, 21.651], [6.772, 10.085, 23.234], [9.434, 4.835, 22.135], [8.067, 8.334, 23.608], [2.494, 6.591, 19.538], [0.376, 8.332, 23.66], [0.08, 8.215, 18.009], [9.656, 10.016, 15.4], [3.819, 4.897, 19.943], [9.817, 5.104, 16.193], [1.185, 4.584, 19.769], [6.641, 9.254, 16.86], [8.023, 6.585, 21.652], [0.051, 6.584, 21.84], [5.624, 4.834, 23.659], [5.637, 1.787, 16.485], [6.236, 6.348, 18.522], [4.188, 4.834, 22.13], [5.622, 1.334, 23.66], [2.77, 3.08, 21.647], [2.815, 1.336, 23.61], [9.32, 8.37, 19.987], [8.02, 3.088, 21.65], [10.039, 8.097, 16.01], [5.303, 10.086, 21.841], [1.262, 3.742, 17.283], [7.987, 7.501, 13.347], [6.539, 3.943, 12.948], [2.809, 7.705, 15.646], [9.345, 6.512, 14.06], [10.311, 2.054, 10.783], [2.808, 9.24, 14.627], [4.717, 4.832, 12.528], [3.407, 8.743, 11.876], [10.112, 6.626, 15.396], [4.27, 10.126, 18.24], [3.007, 1.296, 15.87], [5.564, 10.071, 14.408], [1.482, 8.505, 19.571], [8.718, 1.313, 15.67], [4.335, 2.805, 15.533], [1.362, 6.297, 15.36], [1.19, 4.347, 15.53], [4.584, 9.645, 11.904], [7.478, 3.791, 14.745], [8.856, 3.152, 15.734], [6.957, 7.739, 11.675], [9.486, 9.959, 17.723], [6.676, 7.68, 14.667], [3.707, 6.617, 17.878]]}, "run_times": ["melt and quench of 2 cells with the learned potential PET-MAD, 64 runs (169 atoms): 2,091 to 5,476 s each on 4 vCPUs (AMD EPYC, Intel Xeon).", "r²SCAN relaxation, 128 runs (169 atoms): 141 to 1,250 s each on 16 vCPUs (AMD EPYC, Intel Xeon).", "HSE06 single point, 4 runs (169 atoms): 439 to 1,078 s each on 16 vCPUs (AMD EPYC, Intel Xeon)."]}